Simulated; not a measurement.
{"formula": "LuCuS2", "space_group": "P3m1", "property": "Seebeck coefficient against doping and temperature", "of": {"carriers": "holes"}, "method": {"name": "Boltzmann equation at a constant relaxation time, on HSE06's bands with spin–orbit coupling", "program": "The DFT code and BoltzTraP2 26.3.1", "known_error": "In our only tests with gaps over 1 eV in r²SCAN, on three oxides and TiCoSb, whose gaps reach 2.2 eV, it fell short of all 14 measured coefficients, typically by a third. Our tests had bands that were fitted to HSE06's levels at fewer k-points."}, "notes": ["Each mass is that of one parabolic band with as many holes and the same conductivity or Seebeck coefficient.", "The values without an axis are for grains of all orientations side by side.", "While one sign of carrier conducts, the coefficient depends on how the relaxation time changes with energy, and not on its length. The second set of values has scattering in proportion to the density of states, which in doped crystals missed measurements by more, nearly always falling short, and sometimes had the wrong sign.", "Doping only moves the Fermi level in the static crystal's bands, which is crude at 10²¹ per cm³. Phonon drag and polarons are left out, and whether the crystal can be so doped or so heated isn't calculated.", "The remaining notes are on the crystal's structure and ground state.", "r²SCAN puts Cu's and Ag's filled d levels too high, so such a compound's gap is typically 0.6 to 1.1 eV too narrow, and can close."], "caution": "Some of these results are doubtful; see the notes after them.", "structure": {"cell": {"a": 3.839, "c": 6.069}, "sites": [["Lu", "1a", 0, 0, 0], ["Cu", "1b", "1/3", "2/3", 0.3935], ["S", "1b", "1/3", "2/3", 0.7696], ["S", "1c", "2/3", "1/3", 0.267]], "relaxed_in": "r²SCAN", "starting_structure": "a calculated one from the Materials Project"}, "values": {"net_doping_per_cm3": [1e+18, 1e+19, 1e+20, 1e+21], "seebeck_coefficient_microvolt_per_K": {"300 K": [550, 356, 187, 58], "600 K": [664, 466, 274, 107], "900 K": [720, 522, 326, 145]}, "seebeck_coefficient_with_scattering_by_density_of_states_microvolt_per_K": {"300 K": [433, 245, 117, 37], "600 K": [582, 386, 208, 72], "900 K": [652, 455, 264, 101]}, "seebeck_coefficient_by_axis_microvolt_per_K": {"a": {"300 K": [536, 344, 181, 61], "600 K": [664, 467, 276, 112], "900 K": [725, 527, 331, 152]}, "c": {"300 K": [574, 378, 195, 52], "600 K": [664, 466, 270, 98], "900 K": [712, 514, 317, 134]}}, "conductivity_over_relaxation_time_1e18_per_ohm_m_s": {"300 K": [0.032, 0.32, 3.0, 32], "600 K": [0.031, 0.31, 3.1, 32], "900 K": [0.031, 0.31, 3.1, 31]}, "conductivity_over_relaxation_time_by_axis_1e18_per_ohm_m_s": {"a": {"300 K": [0.031, 0.3, 2.8, 30], "600 K": [0.029, 0.29, 2.9, 30], "900 K": [0.029, 0.29, 2.9, 30]}, "c": {"300 K": [0.033, 0.34, 3.6, 36], "600 K": [0.036, 0.36, 3.6, 35], "900 K": [0.035, 0.35, 3.5, 33]}}, "fermi_level_below_the_valence_band_top_eV": {"300 K": [-0.08, -0.02, 0.05, 0.22], "600 K": [-0.24, -0.12, 0.0, 0.2], "900 K": [-0.43, -0.25, -0.06, 0.18]}, "conductivity_mass_in_electron_masses": {"300 K": [0.89, 0.89, 0.92, 0.88], "600 K": [0.9, 0.9, 0.9, 0.89], "900 K": [0.9, 0.9, 0.9, 0.9]}, "seebeck_mass_in_electron_masses": {"300 K": [1.5, 1.6, 1.8, 1.9], "600 K": [1.9, 1.9, 1.9, 1.9], "900 K": [1.9, 1.9, 1.9, 1.9]}, "highest_power_factor_over_relaxation_time_1e10_W_per_m_K2_s": {"300 K": 13, "600 K": 37, "900 K": 66}, "doping_at_that_power_factor_per_cm3": {"300 K": 3e+20, "600 K": 7e+20, "900 K": 1e+21}, "seebeck_coefficient_at_that_power_factor_microvolt_per_K": {"300 K": 117, "600 K": 131, "900 K": 145}, "gap_of_these_bands_eV": 2.4}, "ground_state": {"method": "r²SCAN", "program": "dft", "energy_above_hull_meV_per_atom": 0, "magnetic_order": "none"}, "notes_on_the_results": {"notes": ["HSE06's levels were calculated at every k-point. A rough fit to them, from r²SCAN's bands, served only to choose the first of those k-points.", "The bands have a gap of 2.40 eV, against a gap of 1.62 eV in r²SCAN with spin–orbit coupling.", "Within 0.3 eV of their top, the valence bands have maxima at Γ (one valley), at Γ (one valley, 0.03 eV lower) and at Γ (one valley, 0.09 eV lower).", "The sums count the calculated bands' states within 1.2 eV of the band edges, with BoltzTraP2's limit on the Fermi function's argument (fd._FD_XMAX) set to 60. For the second set, our script finds the mean squared velocity at each energy in bins of 0.005 meV, on up to eight randomly shifted k-meshes.", "BoltzTraP2 interpolated the bands from 334 k-points that symmetry leaves distinct, and misses further points near the edges by about 1 meV. As a check, the sums were repeated with those further points in the interpolation, with other random shifts. That changes the given tables of Seebeck coefficients and conductivities by 2% or less, with a coefficient's size taken as at least 86 μV/K and at most 500.", "The highest power factor is sought among the dopings of 10¹⁷ to 10²¹ per cm³ that give the coefficient the carriers' own sign, and leave the Fermi level within 0.5 eV of the gap. At 900 K it is still rising at one of those limits."]}, "run_times": {"this_property": ["r²SCAN+SOC single point with band energies, 5 runs (4 atoms, 144 k-points): from 9 s (bands at 4 k-points) to 25 s (bands at 69 k-points) on 4 vCPUs (AMD EPYC), summing to 83 s.", "r²SCAN+SOC single point with band energies (4 atoms, 144 k-points, bands at 189 k-points): 14 s on 16 vCPUs (AMD EPYC).", "Gaussian-process model of a hybrid's correction to the bands, 4 runs: 1 to 2 s each on 4 vCPUs (Intel Xeon), summing to 6 s.", "HSE06+SOC single point with band energies, 3 runs (4 atoms, 75 k-points, light settings): from 50 s (bands at 28 k-points) to 63 s (bands at 20 k-points) on 16 vCPUs (AMD EPYC), summing to 2.9 min.", "HSE06+SOC single point with band energies, 2 runs (4 atoms, 75 k-points, light settings): 4.2 min (bands at 193 k-points) and 5.7 min (bands at 194 k-points) on 16 vCPUs (Intel Xeon).", "BoltzTraP2, band interpolation and Boltzmann transport, 2 runs (4 atoms, 8 bands): 15 s (334 irreducible k-points) and 19 s (374 irreducible k-points) on 4 vCPUs (AMD EPYC).", "BoltzTraP2, band interpolation and search for valleys (4 atoms, 8 bands, 334 irreducible k-points): 6 s on 4 vCPUs (AMD EPYC).", "Together these used 3.6 vCPU-hours."]}}